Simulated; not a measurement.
{"formula": "MgPd5Au6", "space_group": "Cmmm", "property": "relaxed structure and formation energy", "method": {"name": "r²SCAN", "program": "dft", "known_error": "On alloys and other crystals with few anions or none in our tests, it missed measured formation enthalpies by 0.05 eV per atom and volumes by 1.5% on average. Its competing phases and elements may have used any of our builds. Put on one zero, their energies agreed within 0.13 meV per atom in nine of ten, but about one magnetic run in fifty ended in another state."}, "notes": ["A learned potential took the relaxation's first steps, and DFT finished it. No distortion of lower symmetry was looked for, except any that an order of spins or orbitals brings, so the crystal may be unstable against one.", "The values with spin–orbit coupling rest on a further run, with no atom moved. All the others leave it out.", "The hull is built from a list of measured and predicted phases of these elements, in the same method. Most of those were relaxed by a learned potential and then loosely by DFT, which in a few left the potential's cell as it was.", "In our tests the cohesive energies of 22 transition metals missed by 0.4 eV per atom on average, and a compound carries its elements' errors in proportion.", "The states at the Fermi level are averaged over about 0.1 eV.", "A label such as Pd1 counts that element's sites, in the structure's order.", "The formation energy is relative to hcp Mg, fcc Pd (ferromagnetic in r²SCAN, unlike the real metal; the moments lower that metal by about 10 meV per Pd atom) and fcc Au.", "Our list of phases has no other structure of this formula, so none was compared."], "values": {"formation_energy_eV_per_atom": -0.257, "energy_above_hull_meV_per_atom": 3, "cohesive_energy_eV_per_atom": 3.82, "band_gap_eV": 0.0, "states_at_fermi_level_per_eV_per_atom": 0.36, "unenhanced_sommerfeld_coefficient_mJ_per_K2_per_mol_of_atoms": 0.85, "density_g_per_cm3": 14.81, "volume_Å3_per_atom": 16.25, "magnetic_order": "none", "formation_energy_with_spin_orbit_eV_per_atom": -0.265, "band_gap_with_spin_orbit_eV": 0.0, "states_at_fermi_level_with_spin_orbit_per_eV_per_atom": 0.37, "dimensions_of_bonding": 3, "is_polar": false, "nearest_neighbours_Å": {"Pd–Au": 2.81, "Mg–Au": 2.83}, "neighbours": {"Mg": "8 Au (4 at 2.83 and 4 at 2.84 Å) and 4 Pd at 2.84 Å [cuboctahedron]", "Pd1": "8 Au at 2.83 Å and 4 Pd at 2.86 Å [cuboctahedron]", "Pd2": "8 Au (2 at 2.81, 4 at 2.84 and 2 at 2.85 Å), 2 Mg at 2.84 Å and 2 Pd at 2.91 Å [cuboctahedron]", "Pd3": "8 Au (2 at 2.82, 2 at 2.83 and 4 at 2.84 Å) and 4 Pd (2 at 2.86 and 2 at 2.88 Å) [cuboctahedron]", "Au1": "6 Pd (2 at 2.81, 2 at 2.82 and 2 at 2.83 Å), 2 Mg at 2.84 Å and 4 Au at 2.87 Å [cuboctahedron]", "Au2": "7 Pd (2 at 2.83, 4 at 2.84 and 1 at 2.85 Å), 1 Mg at 2.83 Å and 4 Au (2 at 2.86 and 2 at 2.87 Å) [cuboctahedron]"}, "lowest_mixture_of_other_formulas": [{"formula": "Pd4Au7", "space_group": "P-1", "share_of_atoms": 0.539, "formation_energy_eV_per_atom": -0.107, "structure_is_by_analogy": true}, {"formula": "MgPd3Au2", "space_group": "Cmmm", "share_of_atoms": 0.382, "formation_energy_eV_per_atom": -0.414, "structure_is_by_analogy": true}, {"formula": "Mg2Pd3Au3", "space_group": "Pmmm", "share_of_atoms": 0.078, "formation_energy_eV_per_atom": -0.554, "structure_is_from": "OQMD"}], "energy_above_that_mixture_meV_per_atom": 3}, "structure": {"cell": {"a": 4.066, "b": 12.125, "c": 7.909}, "sites": [["Mg", "2a", 0, 0, 0], ["Pd", "2d", 0, 0, 0.5], ["Pd", "4i", 0, 0.3359, 0], ["Pd", "4j", 0, 0.3341, 0.5], ["Au", "4l", 0, 0.5, 0.2508], ["Au", "8n", 0, 0.167, 0.2501]], "relaxed_in": "r²SCAN", "before_relaxation": {"source": "a calculated one from the Alexandria database", "space_group": "Cmmm", "cell": {"a": 4.101, "b": 12.224, "c": 8.007}, "sites": [["Mg", "2a", 0, 0, 0], ["Pd", "2d", 0, 0, 0.5], ["Pd", "4i", 0, 0.3361, 0], ["Pd", "4j", 0, 0.3339, 0.5], ["Au", "4l", 0, 0.5, 0.2507], ["Au", "8n", 0, 0.167, 0.2498]]}}, "notes_on_the_results": {"notes": ["The relaxed crystal is itself among the listed phases, one from Alexandria.", "No lower state came from starting with parallel spins."]}, "run_times": {"relaxation_and_ground_state": ["The learned potential PET-MAD, first guess at the structure, which DFT may not use (12 atoms): 20 s on 4 vCPUs (Intel Xeon).", "r²SCAN single point, 5 runs (12 atoms): from 16 s (162 k-points, light settings) to 37 s (432 k-points) on 4 vCPUs (AMD EPYC), summing to 2.2 min.", "r²SCAN relaxation, 2 runs (12 atoms): 17 s (216 k-points, 6 steps) and 17 s (432 k-points, 4 steps) on 16 vCPUs (AMD EPYC).", "r²SCAN single point with band energies (12 atoms, 240 k-points, bands at 217 k-points): 20 s on 16 vCPUs (AMD EPYC).", "r²SCAN single point with density of states (12 atoms, 96 k-points, 768-point k-mesh for the density of states): 13 s on 16 vCPUs (AMD EPYC).", "r²SCAN+SOC single point with density of states (12 atoms, 96 k-points, 768-point k-mesh for the density of states): 43 s on 16 vCPUs (AMD EPYC).", "Together these used 39 vCPU-minutes."]}}